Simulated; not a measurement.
{"fragment": "N2H4", "formula": "H4N2", "face": "Pt(111)", "about": "Part of a network of reactions for the thermal atomic layer deposition of Pt on itself. The slab was cut from the crystal at rev-vdW-DF2's lattice (a = 3.954 Å), and is 6.8 Å thick, with its lowest 50% of atoms held. In rev-vdW-DF2's tests of this slab with Cl, CO and an adatom, a finer k-mesh than the energies' moved an energy of adsorption by up to 0.02 eV (1.5%), a wider cell (where the site was the same) by 0.03 eV (1.7%), and more held layers by 0.04 eV (2.7%), where the percentages are of those energies' mean size.", "method": "Plane-wave PAW DFT. rev-vdW-DF2 made the structures and vibrations, from starts that learned potentials proposed, and r²SCAN+rVV10, optB88-vdW and RPBE are single points on those structures. optB88-vdW is close kin to rev-vdW-DF2, so their agreement shows little, and RPBE has no dispersion, so it binds large fragments too weakly. A star marks what is adsorbed. Each fragment is alone in its cell on a clean face, where a film that grows is crowded and rough. Energies are electronic, with no zero-point energy unless they say so. The slab is Pt76, with its lowest 38 atoms held, in a cell of 1.29 nm² by 22.5 Å, with a dipole correction. Its k-mesh is 2×2 shifted for structures and 3×3 shifted for energies, which are extrapolated from a Gaussian smearing of 0.2 eV. Each energy had a search for lower electronic states. rev-vdW-DF2's also tested for a magnet, and the other methods have spin only where it found one. Free molecules and solids were relaxed in rev-vdW-DF2 too, in cells and meshes of their own, and each method has one cutoff for them and the slab. Atoms count as bonded within 1.22 times the sum of their covalent radii plus 0.1 Å, and hollows of different stacking aren't told apart. Wavenumbers are with the slab held still, so by the reduced mass the stretch of a bond to one of its atoms is too low, by up to about half where that atom is much the lighter.", "search": "The learned potential PET-MAD relaxed 40 starts, which were made by docking it at random sites. It then tried 16 changes to the lowest. Another learned potential relaxed 96 more starts. DFT relaxed 3 of the proposed structures.", "known_errors": ["Against 9 binding energies of H, O and small molecules on Ru, Rh and Ir, derived from measurements, the mean absolute error was 0.33 eV (29% of the mean size) in rev-vdW-DF2, 0.49 (43%) in r²SCAN+rVV10, 0.33 (29%) in optB88-vdW and 0.29 (25%) in RPBE. In rev-vdW-DF2, all of them were too strong. RPBE's error is mostly that of NH₃ and two alkanes, which it binds too weakly or not at all. In rev-vdW-DF2, 7 differences between them of over 0.2 eV (0.61 on average) were 25% off, and 100% had the right sign. So rev-vdW-DF2 missed our pass mark (0.2 eV and 25%, with differences under 50% off and 85% right in sign). Trends between faces are barely tested. No measured case had a halogen, a precursor or a large ligand, or was on Mo or a compound.", "A random 75 early fragments were searched again, about three times as hard and from another seed. In rev-vdW-DF2 that found a state over 0.1 eV lower (3% of a mean formation energy) in 6 of them, by at most 0.8 eV. The larger ones among them had had about 50 to 65 starts on PET-MAD, where later ones have 112."], "adsorption_energy_eV": {"reaction": "N2H4(g) → N2H4*", "rev-vdW-DF2": -1.53, "r²SCAN+rVV10": -1.74, "optB88-vdW": -1.52, "RPBE": -0.76, "range": "0.98 eV, 71% of their mean size (0.22 eV without RPBE)", "signs": "agree"}, "formation_energy_eV": {"reaction": "2 NH3(g) → N2H4* + H2(g)", "rev-vdW-DF2": 0.36, "r²SCAN+rVV10": 0.3, "optB88-vdW": 0.37, "RPBE": 1.25, "range": "0.95 eV, 167% of their mean size (0.07 eV without RPBE)", "signs": "agree"}, "desorption": {"about": "Whole, by detailed balance with an ideal gas, assuming that every collision sticks with no barrier, on 15 sites a nm². It may react sooner. The adsorbate's atoms vibrate harmonically on a rigid slab, with imaginary modes and those under 50 cm⁻¹ raised to that, which understates the entropy of what is loosely bound.", "°C": [200, 300, 400], "rev-vdW-DF2_zero_point_change_on_adsorbing_eV": 0.09, "free_energy_of_adsorption_at_10_Pa_eV": {"rev-vdW-DF2": [-0.3, -0.06, 0.17], "r²SCAN+rVV10": [-0.51, -0.28, -0.04], "optB88-vdW": [-0.29, -0.05, 0.19], "RPBE": [0.47, 0.71, 0.94]}, "log10_rate_constant_per_s": {"rev-vdW-DF2": [0.9, 3.5, 5.4], "r²SCAN+rVV10": [-1.3, 1.7, 3.8], "optB88-vdW": [1.1, 3.7, 5.5], "RPBE": [9.1, 10.3, 11.1], "range": [10.4, 8.6, 7.3], "range_without_RPBE": [2.4, 2.0, 1.7]}}, "in_rev-vdW-DF2": {"bonded": "N to 1 Pt", "bonds_to_the_slab_Å": {"N1–Pt(s)": [2.11]}, "own_bonds_Å": {"N1–H2": 1.03, "N1–H3": 1.03, "N1–N4": 1.44, "N4–H5": 1.03, "N4–H6": 1.03}, "bader_charge_e": 0.35, "bader_charges_e": {"N1": -0.61, "H2": 0.41, "H3": 0.41, "N4": -0.61, "H5": 0.38, "H6": 0.38}, "work_function_eV": {"clean": 5.95, "with_it": 5.28}, "d_band_centre_of_the_bonded_atoms_when_clean_eV": -2.18, "largest_move_of_a_slab_atom_Å": 0.1, "wavenumbers_cm-1": "21 83 98 230 297 432 645 894 1078 1108 1188 1424 1562 1614 3250 3317 3325 3385", "poses_and_their_eV_above_it_on_the_structures_mesh": [["N to 1 Pt", 0.0], ["N to 1 Pt (×2)", 0.11]], "structure_Å": "N1 0.00 0.00 2.20; H2 -0.64 0.75 2.49; H3 -0.43 -0.89 2.49; N4 1.22 0.15 2.95; H5 1.85 -0.59 2.62; H6 1.65 1.03 2.62; Pt(s) 0.04 0.01 0.10"}, "run_times": ["a search for a fragment's poses with the learned potential PET-MAD (82 atoms): 253 s on 16 vCPUs (Intel Xeon).", "relaxations with a learned potential, and not DFT (82 atoms): 10 s on one shared H100.", "rev-vdW-DF2 relaxation of a slab, 4 runs (76 to 82 atoms): 85 to 182 s each on 16 vCPUs (AMD EPYC, Intel Xeon).", "rev-vdW-DF2 single point on a slab, with a search for lower electronic states, 3 runs (76 to 82 atoms): 46 to 1,606 s each on 16 vCPUs (AMD EPYC, Intel Xeon).", "r²SCAN+rVV10 single point on a slab, with a search for lower electronic states, 2 runs (76 to 82 atoms): 208 to 308 s each on 16 vCPUs (AMD EPYC, Intel Xeon).", "optB88-vdW single point on a slab, with a search for lower electronic states, 2 runs (76 to 82 atoms): 71 to 108 s each on 16 vCPUs (AMD EPYC, Intel Xeon).", "RPBE single point on a slab, with a search for lower electronic states, 2 runs (76 to 82 atoms): 78 to 95 s each on 16 vCPUs (AMD EPYC, Intel Xeon).", "rev-vdW-DF2 force constants of an adsorbate by finite differences in the DFT code (82 atoms): 865 s on 16 vCPUs (Intel Xeon)."]}